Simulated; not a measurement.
{"formula": "AgCu3Ta4O12", "space_group": "Im-3", "property": "refractive index and optical absorption", "method": {"name": "r²SCAN by independent particles, moved to HSE06's gap, without excitons, local fields, phonons or spin–orbit coupling", "program": "dft", "known_error": "In our tests on 54 crystals with direct gaps over 1.2 eV, it missed the refractive index measured below the gap by 3% on average, while Abbe numbers were about a quarter too high, and absorption near the edge was often only half the measured."}, "notes": ["The onsets share the error of HSE06's gap. In our tests on nine compounds of Cu with an early transition metal, HSE06 was usually too wide, by 0.3 eV on average, and in two such oxides of Ag it was within 0.25.", "The remaining notes are on the crystal's structure and ground state.", "r²SCAN binds monovalent Cu in oxides too weakly against divalent Cu and the metal, by about 0.1 eV for each Cu atom in our test against measurement. So it makes Cu₂O unstable against CuO and Cu, though the real one is stable.", "The ground state's two gaps alone don't show whether spin–orbit coupling has inverted the bands.", "r²SCAN puts Cu's and Ag's filled d levels too high, so such a compound's gap is typically 0.8 to 1.5 eV too narrow, and can close."], "caution": "Some of these results are doubtful; see the notes after them.", "structure": {"cell": {"a": 7.625}, "sites": [["Ag", "2a", 0, 0, 0], ["Cu", "6b", 0, 0.5, 0.5], ["Ta", "8c", 0.25, 0.25, 0.25], ["O", "24g", 0, 0.1898, 0.3001]], "relaxed_in": "r²SCAN", "starting_structure": "a calculated one from the Open Quantum Materials Database"}, "values": {"refractive_index_at_long_wavelengths": 2.78, "electronic_permittivity": 7.71, "refractive_index_at_589_nm": 2.63, "abbe_number": null, "onset_of_direct_absorption_at_1_per_μm_eV": 1.33, "onset_above_band_gap_eV": 0.08, "onset_of_direct_absorption_at_10_per_μm_eV": 1.59, "direct_absorption_at_589_nm_per_μm": 19, "efficiency_of_an_ideal_solar_cell_0.5_μm_thick_by_direct_absorption_percent": 30.8}, "ground_state": {"method": "r²SCAN", "program": "dft", "energy_above_hull_meV_per_atom": 93, "magnetic_order": "none"}, "notes_on_the_results": {"notes": ["Every transition is moved up by 1.07 eV, which makes the least direct gap 1.24 eV, as in HSE06. That is also its band gap.", "The transition across r²SCAN's least direct gap, at H, is weak: its Kane energy 2|p|²/m is 0.03 eV, as a mean over polarisations. That is summed over the 3 transitions within about 0.03 eV of the lowest. The first transition at that point whose mean Kane energy is 1 eV or more lies 0.32 eV higher.", "Up to 8 eV, the mean ε₂, smoothed by 0.1 eV, has peaks of 5.7 at 1.8 eV and 5.4 at 3.5 eV.", "Light of 589 nm lies above the direct gap, so the index there is the real part of a complex one, which we haven't tested and which can change fast with the wavelength. The index doesn't rise from 656 nm to 486, where it is 2.89 and 2.56, so it has no Abbe number.", "Sunlight (AM1.5G) offers 38.0 mA/cm² above the band gap of 1.24 eV, of which a film 500 nm thick on a mirror, with no reflection at its front, absorbs 35.4. With only the radiative loss of a perfect absorber with that gap, a film's efficiency would be 30.8%. That is as uncertain as the absorption near the edge.", "The shift exceeds the gap that it corrects, so the strength of the absorption near the edge is uncertain."]}, "run_times": {"this_property": ["HSE06 single point (20 atoms, 4×4×4 k-mesh): 19 s on 16 vCPUs (AMD EPYC).", "r²SCAN single point with independent-particle optics (20 atoms, 6×6×6 k-mesh, 172 bands, k·p interpolation between the k-points): 70 s on 4 vCPUs (AMD EPYC).", "r²SCAN single point with independent-particle optics (20 atoms, 6×6×6 k-mesh, 1 k-point for the optics, 43 empty bands): 21 s on 4 vCPUs (AMD EPYC).", "Together these used 11 vCPU-minutes."]}}